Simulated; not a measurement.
{"formula": "Cu2SiTe3", "space_group": "Fdd2", "property": "electric field gradients and quadrupole couplings", "method": {"name": "r²SCAN+rVV10", "program": "dft", "known_error": "In our tests on 74 crystals, 83 quadrupole couplings of various elements lay typically 10% from the measured ones, and within 25% four times in five, though small ones can be far off."}, "notes": ["The gradients are for atoms at rest. Vzz is the tensor's principal value of largest size. A coupling is the size of eQVzz/h, for the isotope's tabulated quadrupole moment Q (Stone, IAEA, INDC(NDS)-0833, 2021). A site's number counts its element's sites in the structure's order.", "Spin–orbit coupling is left out, which can move the gradients at and beside Te. In our tests it moved some heavy elements' by next to nothing, and Bi's in Bi₂Se₃ by over half.", "The remaining notes are on the crystal's structure and ground state.", "The ground state's band edges weren't searched for again with spin–orbit coupling, so its gap with that may be too wide. The ground state's two gaps alone don't show whether spin–orbit coupling has inverted the bands.", "r²SCAN+rVV10 puts Cu's and Ag's filled d levels too high, so such a compound's gap is typically 0.6 to 1.1 eV too narrow, and can close.", "With spin–orbit coupling a gap in r²SCAN+rVV10 is usually too narrow, unless the bands are inverted, so it needn't be nearer the real one than the gap without."], "values": {"sites": {"Cu1": {"Vzz_1e21_V_per_m2": 2.59, "asymmetry": 0.68, "Vzz_axis": "at 86° to its shortest bond (to Te)", "isotope": "63Cu", "quadrupole_coupling_size_MHz": 13.8, "highest_NQR_line_MHz": 7.39}, "Cu2": {"Vzz_1e21_V_per_m2": -0.81, "asymmetry": 0.19, "Vzz_axis": "along c", "isotope": "63Cu", "quadrupole_coupling_size_MHz": 4.31, "highest_NQR_line_MHz": 2.17}, "Cu3": {"Vzz_1e21_V_per_m2": 3.32, "asymmetry": 0.23, "Vzz_axis": "towards a neighbouring Te", "isotope": "63Cu", "quadrupole_coupling_size_MHz": 17.7, "highest_NQR_line_MHz": 8.91}, "Si": {"Vzz_1e21_V_per_m2": -2.33, "asymmetry": 0.79}, "Te1": {"Vzz_1e21_V_per_m2": 45.9, "asymmetry": 0.01}, "Te2": {"Vzz_1e21_V_per_m2": -39.3, "asymmetry": 0.58}, "Te3": {"Vzz_1e21_V_per_m2": 45.5, "asymmetry": 0.15}}}, "structure": {"cell": {"a": 8.358, "b": 25.071, "c": 11.73}, "sites": [["Cu", "8a", 0, 0, 0], ["Cu", "8a", 0, 0, 0.4952], ["Cu", "16b", 0.0088, 0.1691, 0.4935], ["Si", "16b", 0.014, 0.3336, 0.4951], ["Te", "16b", 0.0009, 0.4158, 0.876], ["Te", "16b", 0.0014, 0.0817, 0.8664], ["Te", "16b", 0.003, 0.2477, 0.8701]], "relaxed_in": "r²SCAN+rVV10", "starting_structure": "a calculated one from the Alexandria database"}, "ground_state": {"method": "r²SCAN+rVV10", "program": "dft", "energy_above_hull_meV_per_atom": 24, "magnetic_order": "none"}, "notes_on_the_results": {"notes": ["By Löwdin's projections, Cu1's d orbitals hold 9.83 electrons, and dxy + dx²−y² − (dxz + dyz)/2 − dz² is +0.01, with z along the axis of Vzz; Cu2's d orbitals hold 9.83 electrons, and dxy + dx²−y² − (dxz + dyz)/2 − dz² is −0.01, with z along the axis of Vzz; Cu3's d orbitals hold 9.83 electrons, and dxy + dx²−y² − (dxz + dyz)/2 − dz² is +0.02, with z along the axis of Vzz. These counts move charge from anions to cations, so they compare only between sites with like neighbours, and to about 0.03 electron. A positive imbalance makes Vzz more positive, but uneven p orbitals, which aren't counted, often outweigh it."]}, "run_times": {"this_property": ["r²SCAN+rVV10 single point with electric field gradients (24 atoms, 75 k-points): 42 s on 16 vCPUs (AMD EPYC).", "r²SCAN+rVV10 single point (24 atoms, 75 k-points): 54 s on 16 vCPUs (AMD EPYC).", "Together these used 26 vCPU-minutes."]}}